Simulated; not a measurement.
{"formula": "Pd2HfAl", "space_group": "Fm-3m", "property": "relaxed structure and ground state", "method": {"name": "optB88-vdW", "program": "VASP 6.6.1", "in_general": "The crystal is relaxed with density functional theory in VASP, a plane-wave PAW code, using optB88-vdW, a nonlocal van der Waals functional, with spin. DFT starts from a learned potential's guess (PET-MAD or PET-OMat) where that lies near the starting structure, and from the starting structure too where the guess goes far. A few collinear magnetic orders are tried wherever a moment survives, and the relaxation keeps the starting symmetry unless such an order lowers it. All this is at 0 K, for perfectly ordered crystals, without zero-point energy, spin–orbit coupling or a Hubbard U. VASP gives the energies, forces and stresses, and our own optimiser moves the atoms and the cell, with the stress corrected for the finite cutoff."}, "values": {"volume_Å3_per_atom": 16.51, "density_g_per_cm3": 10.52, "formation_energy_eV_per_atom": -0.818, "band_gap_eV": 0.0, "magnetic_order": "none"}, "structure": {"cell": {"a": 6.417}, "sites": [["Pd", "8c", 0.25, 0.25, 0.25], ["Hf", "4a", 0, 0, 0], ["Al", "4b", 0.5, 0.5, 0.5]], "relaxed_in": "optB88-vdW", "starting_structure": "a calculated one from the Materials Project", "before_relaxation": {"space_group": "Fm-3m", "cell": {"a": 6.379}, "sites": [["Pd", "8c", 0.25, 0.25, 0.25], ["Hf", "4a", 0, 0, 0], ["Al", "4b", 0.5, 0.5, 0.5]]}}, "notes_on_the_results": {"notes": ["Relaxed Pd₂HfAl: space group Fm-3m, 4 atoms in the primitive cell, 16.51 Å³ per atom, 10.52 g/cm³", "Neighbours: Pd has 4 Al at 2.78 Å, 4 Hf at 2.78 Å and 6 Pd at 3.21 Å. Hf has 8 Pd at 2.78 Å and 6 Al at 3.21 Å. Al has 8 Pd at 2.78 Å and 6 Hf at 3.21 Å.", "Formation energy: −0.818 eV per atom, from fcc Pd (space group Fm-3m, ferromagnetic in optB88-vdW, unlike the real metal), hcp Hf (space group P6_3/mmc) and fcc Al (space group Fm-3m).", "Magnetism: no moments. No lower state came from starting with parallel spins.", "Band gap (optB88-vdW): none, so it is a metal. The density of states at the Fermi level, averaged over about 0.1 eV, is 0.60 per eV per atom."]}, "run_times": {"this_calculation": ["VASP, optB88-vdW single point, 3 runs (4 atoms, light settings): from 21 s (4×4×4 k-mesh, spin-polarised) to 50 s (7×7×7 k-mesh, spin-polarised) on 16 vCPUs (Intel Xeon), summing to 1.7 min.", "The learned potential PET-OMat, finite-difference Hessian to precondition DFT's relaxation, 2 runs (4 atoms): 7 to 8 s each on 4 vCPUs (Intel Xeon).", "VASP, optB88-vdW relaxation, 2 runs (4 atoms, 3 steps): 57 s (7×7×7 k-mesh) and 2.0 min (12×12×12 k-mesh) on 16 vCPUs (AMD EPYC).", "VASP, optB88-vdW single point with band energies (4 atoms, 9×9×9 k-mesh, bands at 72 k-points): 33 s on 16 vCPUs (AMD EPYC).", "Together these used 85 vCPU-minutes."]}}